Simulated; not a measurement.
{"series": "A molecule breaks one of its bonds on a bare surface (the etchant: F₂)", "what_changes": "the surface and its site", "about": "These values are gathered from the members' own records, and the series may have further members that aren't given here. A pair of members is compared in the methods that have both. The methods disagree on it if two put it in opposite orders, each by more than any stated margin, and it's otherwise too close to tell if one is within that margin. Signs are counted likewise. A percentage is null where the mean size is within the margin. Agreement between methods doesn't show that they're right.", "quantities": [{"quantity": "the barrier from the lowest earlier minimum on the surface to the saddle, in eV", "methods_and_checks": [{"for": ["a free monolayer of MoS₂", "a free monolayer of WSe₂", "bare 4H-SiC(11-20)", "bare GaP(110)", "bare InP(110)", "bare NiO(100)", "bare Si(111), with adatoms and rest atoms (2×2)", "bare amorphous HfO₂", "bare anatase TiO₂(001)", "bare monoclinic HfO₂(-111)", "bare monoclinic HfO₂(001)", "bare monoclinic WO₃(001)", "bare monoclinic ZrO₂(001)", "bare rutile TiO₂(110)", "bare tetragonal SrTiO₃(001), SrO-ended", "bare tetragonal SrTiO₃(001), TiO₂-ended", "bare zinc-blende ZnS(110)", "bare α-MoO₃(010)"], "about": "Plane-wave PAW DFT on slabs in the DFT code, with no zero-point terms. A learned potential proposed the structures, r²SCAN+rVV10 converged them, and any other method is a single point on those. This sort of step hasn't been checked against measurements. Where 17 saddles from the same search were set against experiments, mostly for small molecules on silicon and metals, r²SCAN+rVV10's energy from the gas was off by 0.38 eV on average (70% of their mean size), and too low in 16. RPBE has no dispersion term, so can put a state that dispersion binds, as it does a large adsorbed molecule, far too high. The methods' agreement is therefore also counted without it."}, {"for": ["a free sheet of graphene"], "about": "Plane-wave PAW DFT on slabs in the DFT code, with no zero-point terms. A learned potential proposed the structures, r²SCAN+rVV10 converged them, and any other method is a single point on those. This sort of step hasn't been checked against measurements. Where 17 saddles from the same search were set against experiments, mostly for small molecules on silicon and metals, r²SCAN+rVV10's energy from the gas was off by 0.38 eV on average (70% of their mean size), and too low in 16. In a related check of 14 measured bonds of H, O, Cl and I atoms to metals, r²SCAN+rVV10 overbound by a mean 12% (28% in the four with a halogen), where RPBE erred by 5%. RPBE has no dispersion term, so can put a state that dispersion binds, as it does a large adsorbed molecule, far too high. The methods' agreement is therefore also counted without it."}]}, {"quantity": "the largest rise on the whole way from the reactants to the products, any desorption included, in eV", "methods_and_checks": [{"for": ["a free monolayer of MoS₂", "a free monolayer of WSe₂", "bare 4H-SiC(11-20)", "bare GaP(110)", "bare InP(110)", "bare NiO(100)", "bare Si(111), with adatoms and rest atoms (2×2)", "bare amorphous HfO₂", "bare anatase TiO₂(001)", "bare monoclinic HfO₂(-111)", "bare monoclinic HfO₂(001)", "bare monoclinic WO₃(001)", "bare monoclinic ZrO₂(001)", "bare rutile TiO₂(110)", "bare tetragonal SrTiO₃(001), SrO-ended", "bare tetragonal SrTiO₃(001), TiO₂-ended", "bare zinc-blende ZnS(110)", "bare α-MoO₃(010)"], "about": "Plane-wave PAW DFT on slabs in the DFT code, with no zero-point terms. A learned potential proposed the structures, r²SCAN+rVV10 converged them, and any other method is a single point on those. This sort of step hasn't been checked against measurements. Where 17 saddles from the same search were set against experiments, mostly for small molecules on silicon and metals, r²SCAN+rVV10's energy from the gas was off by 0.38 eV on average (70% of their mean size), and too low in 16. RPBE has no dispersion term, so can put a state that dispersion binds, as it does a large adsorbed molecule, far too high. The methods' agreement is therefore also counted without it."}, {"for": ["a free sheet of graphene"], "about": "Plane-wave PAW DFT on slabs in the DFT code, with no zero-point terms. A learned potential proposed the structures, r²SCAN+rVV10 converged them, and any other method is a single point on those. This sort of step hasn't been checked against measurements. Where 17 saddles from the same search were set against experiments, mostly for small molecules on silicon and metals, r²SCAN+rVV10's energy from the gas was off by 0.38 eV on average (70% of their mean size), and too low in 16. In a related check of 14 measured bonds of H, O, Cl and I atoms to metals, r²SCAN+rVV10 overbound by a mean 12% (28% in the four with a halogen), where RPBE erred by 5%. RPBE has no dispersion term, so can put a state that dispersion binds, as it does a large adsorbed molecule, far too high. The methods' agreement is therefore also counted without it."}]}, {"quantity": "the saddle's energy from the gas, in eV", "methods_and_checks": [{"for": ["a free monolayer of MoS₂", "a free monolayer of WSe₂", "bare 4H-SiC(11-20)", "bare GaP(110)", "bare InP(110)", "bare NiO(100)", "bare Si(111), with adatoms and rest atoms (2×2)", "bare amorphous HfO₂", "bare anatase TiO₂(001)", "bare monoclinic HfO₂(-111)", "bare monoclinic HfO₂(001)", "bare monoclinic WO₃(001)", "bare monoclinic ZrO₂(001)", "bare rutile TiO₂(110)", "bare tetragonal SrTiO₃(001), SrO-ended", "bare tetragonal SrTiO₃(001), TiO₂-ended", "bare zinc-blende ZnS(110)", "bare α-MoO₃(010)"], "about": "Plane-wave PAW DFT on slabs in the DFT code, with no zero-point terms. A learned potential proposed the structures, r²SCAN+rVV10 converged them, and any other method is a single point on those. This sort of step hasn't been checked against measurements. Where 17 saddles from the same search were set against experiments, mostly for small molecules on silicon and metals, r²SCAN+rVV10's energy from the gas was off by 0.38 eV on average (70% of their mean size), and too low in 16. RPBE has no dispersion term, so can put a state that dispersion binds, as it does a large adsorbed molecule, far too high. The methods' agreement is therefore also counted without it."}, {"for": ["a free sheet of graphene"], "about": "Plane-wave PAW DFT on slabs in the DFT code, with no zero-point terms. A learned potential proposed the structures, r²SCAN+rVV10 converged them, and any other method is a single point on those. This sort of step hasn't been checked against measurements. Where 17 saddles from the same search were set against experiments, mostly for small molecules on silicon and metals, r²SCAN+rVV10's energy from the gas was off by 0.38 eV on average (70% of their mean size), and too low in 16. In a related check of 14 measured bonds of H, O, Cl and I atoms to metals, r²SCAN+rVV10 overbound by a mean 12% (28% in the four with a halogen), where RPBE erred by 5%. RPBE has no dispersion term, so can put a state that dispersion binds, as it does a large adsorbed molecule, far too high. The methods' agreement is therefore also counted without it."}]}, {"quantity": "the reaction energy, in eV", "methods_and_checks": [{"for": ["a free monolayer of MoS₂", "a free monolayer of WSe₂", "bare 4H-SiC(11-20)", "bare GaP(110)", "bare InP(110)", "bare NiO(100)", "bare Si(111), with adatoms and rest atoms (2×2)", "bare amorphous HfO₂", "bare anatase TiO₂(001)", "bare monoclinic HfO₂(-111)", "bare monoclinic HfO₂(001)", "bare monoclinic WO₃(001)", "bare monoclinic ZrO₂(001)", "bare rutile TiO₂(110)", "bare tetragonal SrTiO₃(001), SrO-ended", "bare tetragonal SrTiO₃(001), TiO₂-ended", "bare zinc-blende ZnS(110)", "bare α-MoO₃(010)"], "about": "Plane-wave PAW DFT on slabs in the DFT code, with no zero-point terms. A learned potential proposed the structures, r²SCAN+rVV10 converged them, and any other method is a single point on those. This sort of step hasn't been checked against measurements. Where 17 saddles from the same search were set against experiments, mostly for small molecules on silicon and metals, r²SCAN+rVV10's energy from the gas was off by 0.38 eV on average (70% of their mean size), and too low in 16. RPBE has no dispersion term, so can put a state that dispersion binds, as it does a large adsorbed molecule, far too high. The methods' agreement is therefore also counted without it. A member's note names its product. In a plain one just one of the gas's bonds has parted, no halogen has taken the site of one of the surface's anions, and no two of those have bonded. A product that has reacted further can lie far lower, and so doesn't compare with plain ones."}, {"for": ["a free sheet of graphene"], "about": "Plane-wave PAW DFT on slabs in the DFT code, with no zero-point terms. A learned potential proposed the structures, r²SCAN+rVV10 converged them, and any other method is a single point on those. This sort of step hasn't been checked against measurements. Where 17 saddles from the same search were set against experiments, mostly for small molecules on silicon and metals, r²SCAN+rVV10's energy from the gas was off by 0.38 eV on average (70% of their mean size), and too low in 16. In a related check of 14 measured bonds of H, O, Cl and I atoms to metals, r²SCAN+rVV10 overbound by a mean 12% (28% in the four with a halogen), where RPBE erred by 5%. RPBE has no dispersion term, so can put a state that dispersion binds, as it does a large adsorbed molecule, far too high. The methods' agreement is therefore also counted without it. A member's note names its product. In a plain one just one of the gas's bonds has parted, no halogen has taken the site of one of the surface's anions, and no two of those have bonded. A product that has reacted further can lie far lower, and so doesn't compare with plain ones."}], "members": [{"member": "a free monolayer of MoS₂", "note": "Its path ends as 2 F (together on 1 S).", "r²SCAN+rVV10": -1.92, "HSE06-D3(BJ)": -1.69, "rev-vdW-DF2": -1.8, "RPBE": -1.14, "ωB97M-V": -1.62}, {"member": "a free monolayer of WSe₂", "note": "Its path ends as 2 F (together on 1 Se).", "r²SCAN+rVV10": -2.04, "HSE06-D3(BJ)": -1.8, "rev-vdW-DF2": -1.98, "RPBE": -1.39, "ωB97M-V": -1.68}, {"member": "a free sheet of graphene", "note": "Its path ends as 2 F (near the surface, with no covalent bond to it), where those two aren't free atoms, but lie 1.9 Å apart as the molecule's anion. It's to the lowest product found, which is at another bond or site than the path. The path's own is -0.63 eV in r²SCAN+rVV10. The lowest product found is 2 F (each on 1 C).", "r²SCAN+rVV10": -2.02, "rev-vdW-DF2": -1.99, "RPBE": -1.44}, {"member": "bare 4H-SiC(11-20)", "note": "Its path ends as F (on 1 C) + F (on 1 Si). It's to the lowest product found, which is at another bond or site than the path. The path's own is -6.98 eV in r²SCAN+rVV10. The lowest product found is 2 F (each on 1 Si), which leaves two unpaired electrons on the surface.", "r²SCAN+rVV10": -9.55, "HSE06-D3(BJ)": -9.18, "rev-vdW-DF2": -8.8, "RPBE": -8.25}, {"member": "bare GaP(110)", "note": "Its path ends as F (on 1 Ga and 1 P) + F (on 1 Ga), with the surface's Ga49–P55 parted. It's to the lowest product found, which is at another bond or site than the path. The path's own is -5.74 eV in r²SCAN+rVV10. The lowest product found is F (on 1 Ga) + F (on 1 P).", "r²SCAN+rVV10": -6.63, "HSE06-D3(BJ)": -6.51, "rev-vdW-DF2": -6.31, "RPBE": -5.86, "ωB97M-V": -6.63}, {"member": "bare InP(110)", "note": "Its path ends as F (on 1 In and 1 P) + F (on 1 In), with the surface's In49–P55 parted. It's to the lowest product found, which is at another bond or site than the path. The path's own is -5.51 eV in r²SCAN+rVV10. The lowest product found is F (on 1 In) + F (on 1 P).", "r²SCAN+rVV10": -6.24, "HSE06-D3(BJ)": -6.13, "rev-vdW-DF2": -5.98, "RPBE": -5.6, "ωB97M-V": -6.27}, {"member": "bare NiO(100)", "note": "Its own record lists a doubt. Its path ends as 2 F (each on 1 Ni). It's to the lowest product found, which is at another bond or site than the path. The path's own is -4.03 eV in r²SCAN+rVV10. The lowest product also has O49–Ni65, Ni65–O81 and Ni65–O84 parted, which its energy includes. The lowest product found is 2 F (each on 2 Ni).", "r²SCAN+rVV10": -4.41, "HSE06-D3(BJ)": -2.66, "rev-vdW-DF2": -5.23, "RPBE": -4.54}, {"member": "bare Si(111), with adatoms and rest atoms (2×2)", "note": "Its own record lists a doubt. Its path ends as 2 F (each on 1 Si).", "r²SCAN+rVV10": -9.6, "HSE06-D3(BJ)": -9.53, "rev-vdW-DF2": -9.06, "RPBE": -8.71}, {"member": "bare amorphous HfO₂", "note": "Its own record lists a doubt. Its path ends as 2 F (together on 1 Hf), with the surface's Hf24–O81 and O51–O81 formed, and O81–Hf84 parted. It's to the lowest product found, which is at another bond or site than the path. The lowest product found with no halogen in an anion's site and no new bond between anions is 2 F (each on 1 Hf), which leaves two unpaired electrons on the surface's anions. DFT also met a lower product, in which F94 has taken O72's site and the surface's O72 and O81 have bonded, for a reaction energy of -5.45 eV in r²SCAN+rVV10.", "r²SCAN+rVV10": -4.82, "HSE06-D3(BJ)": -4.36, "rev-vdW-DF2": -4.28, "RPBE": -3.73}, {"member": "bare anatase TiO₂(001)", "note": "Its own record lists a doubt. Its path ends as F (on 1 O and 2 Ti) + F (on 1 Ti), with the surface's Ti91–O101 parted. It's to the lowest product found, which is at another bond or site than the path. The path's own is -3.67 eV in r²SCAN+rVV10. The lowest product also has Ti91–O100 parted, which its energy includes. The lowest product found with no halogen in an anion's site and no new bond between anions is 2 F (each on 1 Ti), which leaves two unpaired electrons on the surface's anions. DFT also met a lower product, in which the surface's O87 and O103 have bonded, for a reaction energy of -4.83 eV in r²SCAN+rVV10.", "r²SCAN+rVV10": -4.47, "HSE06-D3(BJ)": -4.34, "rev-vdW-DF2": -3.68, "RPBE": -3.44, "ωB97M-V": -4.12}, {"member": "bare monoclinic HfO₂(-111)", "note": "Its own record lists a doubt. Its path ends as F (on 1 Hf) + F (on 2 Hf), with the surface's O74–Hf91 and O79–O103 formed, and Hf97–O103 parted. It's to the lowest product found, which is at another bond or site than the path. The lowest product found with no halogen in an anion's site and no new bond between anions is another form of F (on 1 Hf) + F (on 2 Hf), which leaves two unpaired electrons on the surface's anions.", "r²SCAN+rVV10": -4.52, "HSE06-D3(BJ)": -3.99, "rev-vdW-DF2": -3.84, "RPBE": -3.08}, {"member": "bare monoclinic HfO₂(001)", "note": "Its own record lists a doubt. Its path ends as F (on 1 Hf and 1 O) + F (on 2 Hf). It's to the lowest product found, which is at another bond or site than the path. The path's own is -4.07 eV in r²SCAN+rVV10. The lowest product found with no halogen in an anion's site and no new bond between anions is 2 F (each on 2 Hf), which leaves two unpaired electrons on the surface's anions. DFT also met a lower product, in which the surface's O89 and O91 have bonded, for a reaction energy of -6.70 eV in r²SCAN+rVV10.", "r²SCAN+rVV10": -5.58, "HSE06-D3(BJ)": -5.17, "rev-vdW-DF2": -4.62, "RPBE": -3.76}, {"member": "bare monoclinic WO₃(001)", "note": "Its own record lists a doubt. Its path ends as F (on 1 O) + F (on 1 W).", "r²SCAN+rVV10": -1.56, "HSE06-D3(BJ)": -0.95, "rev-vdW-DF2": -1.32, "RPBE": -0.46, "ωB97M-V": -1.3}, {"member": "bare monoclinic ZrO₂(001)", "note": "Its own record lists a doubt. Its path ends as 2 F (each on 2 Zr), with the surface's Zr81–O94 and O89–O94 formed, and Zr82–O94 parted, where F97 has taken O94's site. That has reacted further, for -6.22 eV in r²SCAN+rVV10, and the value is to the lowest product found that hasn't. The lowest product found with no halogen in an anion's site and no new bond between anions is another form of 2 F (each on 2 Zr), which leaves two unpaired electrons on the surface's anions.", "r²SCAN+rVV10": -5.4, "HSE06-D3(BJ)": -5.07, "rev-vdW-DF2": -4.56, "RPBE": -3.63, "ωB97M-V": -5.21}, {"member": "bare rutile TiO₂(110)", "note": "Its own record lists a doubt. Its path ends as F (on 1 O) + F (on 1 Ti). It's to the lowest product found, which is at another bond or site than the path. The path's own is -2.72 eV in r²SCAN+rVV10. r²SCAN+rVV10 chose that product, and in HSE06-D3(BJ) the record's other one is lower. The lowest product found is 2 F (each on 1 Ti). The product's fragments have taken electrons from the slab's valence band, which all but closes its gap. Semilocal DFT tends to spread such holes out, and so probably puts this product too low. ", "r²SCAN+rVV10": -3.05, "HSE06-D3(BJ)": -1.39, "rev-vdW-DF2": -3.19, "RPBE": -2.59}, {"member": "bare tetragonal SrTiO₃(001), SrO-ended", "note": "Its own record lists a doubt. Its path ends as 2 F (each on 2 Sr). It's to the lowest product found, which is at another bond or site than the path. The path's own is -4.60 eV in r²SCAN+rVV10. The lowest product found with no halogen in an anion's site and no new bond between anions is another form of 2 F (each on 2 Sr), which leaves two unpaired electrons on the surface's anions. DFT also met a lower product, in which the surface's O68 and O89 have bonded, for a reaction energy of -5.02 eV in r²SCAN+rVV10.", "r²SCAN+rVV10": -4.71, "HSE06-D3(BJ)": -4.31, "rev-vdW-DF2": -4.41, "RPBE": -4.29}, {"member": "bare tetragonal SrTiO₃(001), TiO₂-ended", "note": "Its own record lists a doubt. Its path ends as F (on 1 O and 1 Ti) + F (on 1 Ti). It's to the lowest product found, which is at another bond or site than the path. The path's own is -3.38 eV in r²SCAN+rVV10. The lowest product found is 2 F (each on 1 Ti). The product's fragments have taken electrons from the slab's valence band, which all but closes its gap. Semilocal DFT tends to spread such holes out, and so probably puts this product too low. ", "r²SCAN+rVV10": -4.89, "HSE06-D3(BJ)": -3.34, "rev-vdW-DF2": -5.05, "RPBE": -4.78}, {"member": "bare zinc-blende ZnS(110)", "note": "Its path ends as F (on 1 S) + F (on 1 Zn). It's to the lowest product found, which is at another bond or site than the path. The path's own is -3.37 eV in r²SCAN+rVV10. The lowest product also has Zn53–S58 parted, which its energy includes. The lowest product found with no halogen in an anion's site and no new bond between anions is another form of F (on 1 S) + F (on 1 Zn). DFT also met a lower product, in which F61 has taken S60's site and the surface's S59 and S60 have bonded, for a reaction energy of -4.80 eV in r²SCAN+rVV10.", "r²SCAN+rVV10": -3.89, "HSE06-D3(BJ)": -3.66, "rev-vdW-DF2": -3.76, "RPBE": -3.15, "ωB97M-V": -3.89}, {"member": "bare α-MoO₃(010)", "note": "Its own record lists a doubt. Its path ends as F (near the surface, with no covalent bond to it) + F (on 1 Mo). It's to the lowest product found, which is at another bond or site than the path. The path's own is +0.27 eV in r²SCAN+rVV10. The lowest product found is F (on 1 Mo) + F (on 1 O).", "r²SCAN+rVV10": -1.15, "HSE06-D3(BJ)": -0.7, "rev-vdW-DF2": -1.0, "RPBE": -0.31, "ωB97M-V": -0.72}], "agreement": {"margin": 0.03, "all methods but RPBE": {"on_each_member's_sign": {"agree": 19, "disagree": 0}, "on_each_pair's_order": {"agree": 148, "disagree": 20, "too_close_to_tell": 3}}, "all methods": {"on_each_member's_sign": {"agree": 19, "disagree": 0}, "on_each_pair's_order": {"agree": 143, "disagree": 24, "too_close_to_tell": 4}}, "rev-vdW-DF2 against r²SCAN+rVV10": {"on_each_member's_sign": {"agree": 19, "disagree": 0}, "on_each_pair's_order": {"agree": 159, "disagree": 11, "too_close_to_tell": 1}, "mean_difference": 0.294, "mean_absolute_difference_as_percent_of_the_mean_size": 9.1, "mean_absolute_difference_in_changes_between_members_as_percent_of_their_mean_size": 18.0}, "HSE06-D3(BJ) against r²SCAN+rVV10": {"on_each_member's_sign": {"agree": 18, "disagree": 0}, "on_each_pair's_order": {"agree": 142, "disagree": 9, "too_close_to_tell": 2}, "mean_difference": 0.536, "mean_absolute_difference_as_percent_of_the_mean_size": 11.4, "mean_absolute_difference_in_changes_between_members_as_percent_of_their_mean_size": 19.9}, "ωB97M-V against r²SCAN+rVV10": {"on_each_member's_sign": {"agree": 9, "disagree": 0}, "on_each_pair's_order": {"agree": 36, "disagree": 0}, "mean_difference": 0.207, "mean_absolute_difference_as_percent_of_the_mean_size": 5.8, "mean_absolute_difference_in_changes_between_members_as_percent_of_their_mean_size": 8.2}, "RPBE against r²SCAN+rVV10": {"on_each_member's_sign": {"agree": 19, "disagree": 0}, "on_each_pair's_order": {"agree": 155, "disagree": 14, "too_close_to_tell": 2}, "mean_difference": 0.858, "mean_absolute_difference_as_percent_of_the_mean_size": 19.2, "mean_absolute_difference_in_changes_between_members_as_percent_of_their_mean_size": 21.3}}}, {"quantity": "the adsorption energy, in eV", "methods_and_checks": ["Plane-wave PAW DFT on slabs in the DFT code, with no zero-point terms. A learned potential proposed the structures, r²SCAN+rVV10 converged them, and any other method is a single point on those. This sort of step hasn't been checked against measurements. Where 17 saddles from the same search were set against experiments, mostly for small molecules on silicon and metals, r²SCAN+rVV10's energy from the gas was off by 0.38 eV on average (70% of their mean size), and too low in 16. RPBE has no dispersion term, so can put a state that dispersion binds, as it does a large adsorbed molecule, far too high. The methods' agreement is therefore also counted without it."], "members": [{"member": "bare monoclinic WO₃(001)", "note": "Its own record lists a doubt.", "r²SCAN+rVV10": -0.32, "HSE06-D3(BJ)": -0.08, "rev-vdW-DF2": -0.21, "RPBE": 0.19, "ωB97M-V": -0.19}, {"member": "bare rutile TiO₂(110)", "note": "Its own record lists a doubt.", "r²SCAN+rVV10": -0.31, "HSE06-D3(BJ)": -0.14, "rev-vdW-DF2": -0.21, "RPBE": 0.14}, {"member": "bare α-MoO₃(010)", "note": "Its own record lists a doubt.", "r²SCAN+rVV10": -0.14, "HSE06-D3(BJ)": -0.05, "rev-vdW-DF2": -0.09, "RPBE": 0.12, "ωB97M-V": -0.09}], "agreement": {"margin": 0.03, "all methods but RPBE": {"on_each_member's_sign": {"agree": 3, "disagree": 0}, "on_each_pair's_order": {"agree": 1, "disagree": 0, "too_close_to_tell": 2}}, "all methods": {"on_each_member's_sign": {"agree": 0, "disagree": 3}, "on_each_pair's_order": {"agree": 0, "disagree": 1, "too_close_to_tell": 2}}, "HSE06-D3(BJ) against r²SCAN+rVV10": {"on_each_member's_sign": {"agree": 3, "disagree": 0}, "on_each_pair's_order": {"agree": 1, "disagree": 0, "too_close_to_tell": 2}, "mean_difference": 0.167, "mean_absolute_difference_as_percent_of_the_mean_size": 64.9, "mean_absolute_difference_in_changes_between_members_as_percent_of_their_mean_size": 83.3}, "rev-vdW-DF2 against r²SCAN+rVV10": {"on_each_member's_sign": {"agree": 3, "disagree": 0}, "on_each_pair's_order": {"agree": 2, "disagree": 0, "too_close_to_tell": 1}, "mean_difference": 0.0867, "mean_absolute_difference_as_percent_of_the_mean_size": 33.8, "mean_absolute_difference_in_changes_between_members_as_percent_of_their_mean_size": 33.3}, "ωB97M-V against r²SCAN+rVV10": {"on_each_member's_sign": {"agree": 2, "disagree": 0}, "on_each_pair's_order": {"agree": 1, "disagree": 0}, "mean_difference": 0.09, "mean_absolute_difference_as_percent_of_the_mean_size": 39.1, "mean_absolute_difference_in_changes_between_members_as_percent_of_their_mean_size": 44.4}, "RPBE against r²SCAN+rVV10": {"on_each_member's_sign": {"agree": 0, "disagree": 3}, "on_each_pair's_order": {"agree": 0, "disagree": 1, "too_close_to_tell": 2}, "mean_difference": 0.407, "mean_absolute_difference_as_percent_of_the_mean_size": 158.4, "mean_absolute_difference_in_changes_between_members_as_percent_of_their_mean_size": 138.9}}}]}